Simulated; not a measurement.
{"molecule": "Mo(CO)5(PH3)", "what": "How pentacarbonyl(phosphine)molybdenum ionises, takes up an electron and breaks into ions, in the gas", "formula": "C5H3MoO5P", "ligands": {"CO": "carbonyl", "PH3": "phosphine"}, "about": "Each species is calculated as one molecule in vacuum, in its lowest form found. Molecules are chosen to fill series, and some have never been made.", "series": ["The ions of M(CO)5(PH3), in the gas", "The ions of Mo(CO)5L (L neutral), in the gas", "The ions of Mo(CO)ₙ(PH3), in the gas", "Ions by the loss of CO from M(CO)5(PH3), in the gas", "Ions by the loss of CO from Mo(CO)5L (L neutral), in the gas", "Ions by the loss of CO from Mo(CO)ₙ(PH3), in the gas", "Ions by the loss of PH3 from M(CO)5(PH3), in the gas", "Ions by the loss of L from Mo(CO)5L (L neutral), in the gas", "Ions by the loss of PH3 from Mo(CO)ₙ(PH3), in the gas"], "method": {"program": "PySCF 2.15.1, with density fitting. Our own code converges most of its orbitals, by direct minimisation, moves the atoms, and does some of its sums in a faster order.", "structures": "Relaxed in ωB97X-D3(BJ) and def2-TZVP (def2-SVP on C and H past 12 atoms), with core potentials beyond Kr, and with diffuse s and p functions for an anion. Differences of its forces gave the harmonic vibrations. Hirshfeld's charges and spins rest on spherical, spin-restricted Hartree–Fock atoms in their ground configurations, with fractional fillings.", "search": "A neutral's shapes, conformers and spins were searched with the learned potential OrbMol-v2, and then with DFT. Each ion was relaxed in its likely spins, first in def2-SVP, from the neutral's structure, from forms that the potential proposed and, with up to 8 atoms, from stretched and bent ones. It's the lowest form that any start reached, even if its bonds changed. Other isomers weren't searched for, and may lie lower. A second search for Mo(CO)5(PH3)⁻ started with a neutral ligand pulled off.", "energies": "Differences of single points on those structures, with all electrons and scalar relativity (X2C), in x2c-TZVPPall with diffuse s, p and d functions (on H, x2c-TZVPall with a diffuse s). Each electronic state is the lowest found in ωB97X-D3(BJ), and the other methods start from it. Open shells are unrestricted, and so is a singlet where that was found to lower it. The main method is ωB97M-V, whose VV10 term is added after convergence, and B2GP-PLYP is a double hybrid. Each species has the spin that is lowest in ωB97M-V, unless all three other functionals put another lower. PBE0, and r²SCAN more so, tend to spread a hole or an extra electron too widely, which makes such ions too stable. An anion counts only if it holds its electron, in ωB97M-V and at its own structure, since the energy of one that doesn't depends on the basis.", "shared_terms": "Every method's value includes the same spin–orbit shift, from two-component X2C with Boettger's screening, in a split-valence basis, with 30% exact and 70% non-collinear Slater exchange, whose spin part is scaled where a transition metal's spin would otherwise change. In tests that scaling itself lowered a state by up to 0.14 eV (2% of an ionisation energy), and which states had it isn't recorded. The shift can also miss much of a degenerate level's lowering, which matters most in small radicals of heavy metals. Adiabatic values and thresholds are for 0 K, with the same unscaled zero-point energies. Vertical ones have none. An affinity is positive where the anion lies below the neutral.", "neutrals_whose_search_was_refined_in_PBE0-D3(BJ)_in_dft": ["Mo(CO)5(PH3)", "Mo(CO)4(PH3)", "CO", "Mo(CO)5", "PH3"]}, "checks_against_measurements": ["On 24 measured vertical ionisation energies of transition metals' compounds (d⁰ and d¹⁰ halides and oxides, metallocenes and two carbonyls), ωB97M-V is off by a mean of 0.22 eV (2.3%), which passes the limit of 5% that was set beforehand, as do its trends. It had no case like this one, so this counts as unchecked.", "On 23 measured adiabatic ionisation energies of transition metals' compounds (small oxides, carbonyls, Cp compounds and three monofluorides), ωB97M-V is off by a mean of 0.22 eV (2.9%), which passes the limit of 5% that was set beforehand, as do its trends. It had no case like this one, so this counts as unchecked.", "On 36 measured adiabatic electron affinities of transition metals' compounds (mostly oxides and carbonyls, with only two halides), ωB97M-V is off by a mean of 0.20 eV (9.8%), which passes the limit of 12% that was set beforehand, as do its trends. It had no case like this one, so this counts as unchecked.", "On 14 measured vertical detachment energies (two thirds of them of metal halides' closed-shell anions), ωB97M-V is off by a mean of 0.13 eV (2.7%), but that is too few to judge. It gave no value for 1 more. Its mean signed error is -2.0%, and its largest is 0.22 eV. Its differences between related molecules are 17% off, and 5 of the 5 that are clearly not zero have the right sign. The other methods' mean errors are PBE0-D3(BJ) 11.1% on 14, r²SCAN-D4 15.0% on 14, B2GP-PLYP-D3(BJ) 5.4% on 14, CCSD(T) 1.2% on 14.", "On 16 measured thresholds of dissociative ionisation (of halomethanes, three hydrides and three carbonyls), ωB97M-V is off by a mean of 0.25 eV (2.1%), which passes the limit of 3% that was set beforehand, as do its trends. It had no case like this one, so this counts as unchecked.", "Vertical affinities and the other thresholds have no check of their own."], "check_of_the_search": "120 of these molecules, of up to 25 atoms, were drawn at random and calculated again from other starts, with twice the search. Of 63 main-group ones, 59 kept their ionisation energies and adiabatic affinity within 0.05 eV (about 0.5% of an ionisation energy), and in 1 a value changed by over 0.2 eV or only one search found the ion. Of 57 with a transition metal, 54 kept their ionisation energies and adiabatic affinity within 0.05 eV (about 0.5% of an ionisation energy), and in none a value changed by over 0.2 eV or only one search found the ion.", "check_in_a_second_code": "Psi4 1.11 repeated ωB97M-V's single points for 56 small molecules drawn at random, from its own first guess and with no search for the electronic state. Of 99 adiabatic ionisation energies and affinities, 88 agree within 0.02 eV (about 0.2% of an ionisation energy, or 1% of an affinity), and 9 differ by over 0.1 eV. In 8 of those Psi4's total energies are the higher, as they would be if it stopped in a higher state. The median difference is 0.3 meV. ", "doubts": ["Some of these results are doubtful; see the notes after them."], "ionisation": {"vertical_ionisation_energy": {"eV": {"ωB97M-V": 7.86, "PBE0-D3(BJ)": 8.14, "r²SCAN-D4": 8.24, "B2GP-PLYP-D3(BJ)": 8.23}, "agreement": "They agree on its sign, and span 0.38 eV (5% of ωB97M-V's).", "of_which_eV": {"spin–orbit": -0.02}}, "adiabatic_ionisation_energy": {"eV": {"ωB97M-V": 7.48, "PBE0-D3(BJ)": 7.87, "r²SCAN-D4": 8.02, "B2GP-PLYP-D3(BJ)": 7.99}, "agreement": "They agree on its sign, and span 0.54 eV (7% of ωB97M-V's).", "of_which_eV": {"zero-point": -0.03, "spin–orbit": 0.0}}, "the_ion's_relaxation_from_the_neutral's_structure_in_ωB97M-V_eV": -0.36, "the_orbital_that_is_emptied_in_ωB97M-V": {"percent_on": {"Mo 4d": 67, "O 2p": 16, "C 2p": 11}, "rms_radius_Å": 1.9, "without_that_electron_it_is_a": "doublet"}}, "attachment": {"vertical_electron_affinity": {"eV": {"ωB97M-V": 0.02, "PBE0-D3(BJ)": 0.37, "r²SCAN-D4": 0.47, "B2GP-PLYP-D3(BJ)": 0.12}, "agreement": "They leave its sign open, as one is within 0.05 eV of zero, and span 0.45 eV.", "of_which_eV": {"spin–orbit": 0.0}}, "adiabatic_electron_affinity": {"the_ion_is": "loosely held pieces", "eV": {"ωB97M-V": 0.51, "PBE0-D3(BJ)": 0.69, "r²SCAN-D4": 0.91, "B2GP-PLYP-D3(BJ)": 0.47}, "agreement": "They agree on its sign, and span 0.44 eV (86% of ωB97M-V's).", "of_which_eV": {"zero-point": 0.14, "spin–orbit": 0.0}}, "anion's_vertical_detachment_energy": {"the_ion_is": "loosely held pieces", "eV": {"ωB97M-V": 1.92, "PBE0-D3(BJ)": 2.13, "r²SCAN-D4": 2.17, "B2GP-PLYP-D3(BJ)": 1.99}, "agreement": "They agree on its sign, and span 0.25 eV (13% of ωB97M-V's).", "of_which_eV": {"spin–orbit": 0.0}}, "the_ion's_relaxation_from_the_neutral's_structure_in_ωB97M-V_eV": -0.36, "the_extra_electron's_orbital_in_the_relaxed_anion_in_ωB97M-V": {"percent_on": {"C 2p": 44, "Mo 4d": 19, "O 2p": 18, "P 3p": 6, "beyond the free atoms' filled and partly filled shells": 7}, "rms_radius_Å": 2.4, "without_that_electron_it_is_a": "singlet"}, "notes": ["Mo(CO)5(PH3)⁻ has 1 stretched or broken Mo–P bond (3.99 Å). Without the long bond, its pieces are C5MoO5 (Hirshfeld charge -0.95) and PH3 (Hirshfeld charge -0.05).", "A spectrum is unlikely to show the adiabatic value, since that form is so unlike the neutral, and a barrier may lie between them."]}, "breaking": {"a_threshold_is": "The least energy that an electron has to bring, for two parts at rest in their lowest forms. An ion can appear later than that, since no barrier or rate of breaking is calculated, and attachment happens only at the molecule's resonances, which aren't calculated either. A negative threshold means that the step gives out energy. To break a bond into neutrals or an ion pair, an electron usually has to excite the molecule first, which can take several eV more than the energy given. Only the breaks that are listed were calculated, and another, such as one within a ligand or the loss of H2 or HX, may need less.", "breaks": [{"parts": [{"species": "Mo(CO)4(PH3)", "name": "tetracarbonyl(phosphine)molybdenum", "spins": {"Mo(CO)4(PH3)": "singlet", "Mo(CO)4(PH3)⁺": "doublet", "Mo(CO)4(PH3)⁻": "doublet"}, "in_ωB97M-V_eV": {"adiabatic ionisation energy": 7.34, "adiabatic electron affinity": 1.42}}, {"species": "CO", "name": "carbon monoxide", "spins": {"CO": "singlet", "CO⁺": "doublet"}, "in_ωB97M-V_eV": {"adiabatic ionisation energy": 14.21}, "notes": ["No form of CO⁻ was found that holds its electron and lies less than 1 eV above CO, in ωB97X-D3(BJ) and without zero-point energy."]}], "thresholds": [{"bond dissociation energy at 0 K": "Mo(CO)5(PH3) → Mo(CO)4(PH3) + CO", "eV": {"ωB97M-V": 1.59, "PBE0-D3(BJ)": 1.77, "r²SCAN-D4": 1.78, "B2GP-PLYP-D3(BJ)": 1.78}, "agreement": "They agree on its sign, and span 0.19 eV (12% of ωB97M-V's).", "of_which_eV": {"zero-point": -0.09, "spin–orbit": 0.0}}, {"dissociative ionisation": "e⁻ + Mo(CO)5(PH3) → Mo(CO)4(PH3)⁺ + CO + 2 e⁻", "eV": {"ωB97M-V": 8.93, "PBE0-D3(BJ)": 9.48, "r²SCAN-D4": 9.64, "B2GP-PLYP-D3(BJ)": 9.64}, "agreement": "They agree on its sign, and span 0.71 eV (8% of ωB97M-V's).", "of_which_eV": {"zero-point": -0.12, "spin–orbit": 0.0}, "dissociation_energy_of_Mo(CO)5(PH3)⁺_into_these_in_ωB97M-V_eV": 1.46}, {"dissociative ionisation": "e⁻ + Mo(CO)5(PH3) → Mo(CO)4(PH3) + CO⁺ + 2 e⁻", "eV": {"ωB97M-V": 15.81, "PBE0-D3(BJ)": 15.75, "r²SCAN-D4": 15.61, "B2GP-PLYP-D3(BJ)": 15.81}, "agreement": "They agree on its sign, and span 0.20 eV (1% of ωB97M-V's).", "of_which_eV": {"zero-point": -0.09, "spin–orbit": 0.0}, "dissociation_energy_of_Mo(CO)5(PH3)⁺_into_these_in_ωB97M-V_eV": 8.33}, {"dissociative attachment": "e⁻ + Mo(CO)5(PH3) → Mo(CO)4(PH3)⁻ + CO", "eV": {"ωB97M-V": 0.18, "PBE0-D3(BJ)": 0.18, "r²SCAN-D4": 0.05, "B2GP-PLYP-D3(BJ)": 0.22}, "agreement": "They leave its sign open, as one is within 0.05 eV of zero, and span 0.17 eV (94% of ωB97M-V's).", "of_which_eV": {"zero-point": -0.13, "spin–orbit": 0.0}, "dissociation_energy_of_Mo(CO)5(PH3)⁻_into_these_in_ωB97M-V_eV": 0.69}, {"ion pair": "e⁻ + Mo(CO)5(PH3) → Mo(CO)4(PH3)⁻ + CO⁺ + e⁻", "eV": {"ωB97M-V": 14.39, "PBE0-D3(BJ)": 14.15, "r²SCAN-D4": 13.89, "B2GP-PLYP-D3(BJ)": 14.25}, "agreement": "They agree on its sign, and span 0.50 eV (3% of ωB97M-V's).", "of_which_eV": {"zero-point": -0.13, "spin–orbit": 0.0}}]}, {"parts": [{"species": "Mo(CO)5", "name": "pentacarbonylmolybdenum", "spins": {"Mo(CO)5": "singlet", "Mo(CO)5⁺": "doublet", "Mo(CO)5⁻": "doublet"}, "in_ωB97M-V_eV": {"adiabatic ionisation energy": 7.85, "adiabatic electron affinity": 1.77}}, {"species": "PH3", "name": "phosphine", "spins": {"PH3": "singlet", "PH3⁺": "doublet"}, "in_ωB97M-V_eV": {"adiabatic ionisation energy": 9.85}, "notes": ["No form of PH3⁻ was found that holds its electron and lies less than 1 eV above PH3, in ωB97X-D3(BJ) and without zero-point energy."]}], "thresholds": [{"bond dissociation energy at 0 K": "Mo(CO)5(PH3) → Mo(CO)5 + PH3", "eV": {"ωB97M-V": 1.37, "PBE0-D3(BJ)": 1.48, "r²SCAN-D4": 1.39, "B2GP-PLYP-D3(BJ)": 1.63}, "agreement": "They agree on its sign, and span 0.26 eV (19% of ωB97M-V's).", "of_which_eV": {"zero-point": -0.11, "spin–orbit": 0.0}}, {"dissociative ionisation": "e⁻ + Mo(CO)5(PH3) → Mo(CO)5⁺ + PH3 + 2 e⁻", "eV": {"ωB97M-V": 9.22, "PBE0-D3(BJ)": 9.78, "r²SCAN-D4": 9.88, "B2GP-PLYP-D3(BJ)": 10.04}, "agreement": "They agree on its sign, and span 0.82 eV (9% of ωB97M-V's).", "of_which_eV": {"zero-point": -0.14, "spin–orbit": -0.01}, "dissociation_energy_of_Mo(CO)5(PH3)⁺_into_these_in_ωB97M-V_eV": 1.75}, {"dissociative ionisation": "e⁻ + Mo(CO)5(PH3) → Mo(CO)5 + PH3⁺ + 2 e⁻", "eV": {"ωB97M-V": 11.21, "PBE0-D3(BJ)": 11.2, "r²SCAN-D4": 11.06, "B2GP-PLYP-D3(BJ)": 11.31}, "agreement": "They agree on its sign, and span 0.25 eV (2% of ωB97M-V's).", "of_which_eV": {"zero-point": -0.12, "spin–orbit": 0.0}, "dissociation_energy_of_Mo(CO)5(PH3)⁺_into_these_in_ωB97M-V_eV": 3.74}, {"dissociative attachment": "e⁻ + Mo(CO)5(PH3) → Mo(CO)5⁻ + PH3", "eV": {"ωB97M-V": -0.4, "PBE0-D3(BJ)": -0.52, "r²SCAN-D4": -0.75, "B2GP-PLYP-D3(BJ)": -0.33}, "agreement": "They agree on its sign, and span 0.42 eV (105% of ωB97M-V's).", "of_which_eV": {"zero-point": -0.14, "spin–orbit": 0.0}, "dissociation_energy_of_Mo(CO)5(PH3)⁻_into_these_in_ωB97M-V_eV": 0.11}, {"ion pair": "e⁻ + Mo(CO)5(PH3) → Mo(CO)5⁻ + PH3⁺ + e⁻", "eV": {"ωB97M-V": 9.44, "PBE0-D3(BJ)": 9.2, "r²SCAN-D4": 8.92, "B2GP-PLYP-D3(BJ)": 9.36}, "agreement": "They agree on its sign, and span 0.52 eV (6% of ωB97M-V's).", "of_which_eV": {"zero-point": -0.15, "spin–orbit": 0.0}}]}], "notes": ["In ωB97M-V the lowest dissociative ionisation here is e⁻ + Mo(CO)5(PH3) → Mo(CO)4(PH3)⁺ + CO + 2 e⁻, at 8.93 eV. It's the lowest in the other methods too.", "In ωB97M-V the lowest dissociative attachment here is e⁻ + Mo(CO)5(PH3) → Mo(CO)5⁻ + PH3, at -0.40 eV. It's the lowest in the other methods too."]}, "structures": [{"species": "Mo(CO)5(PH3)", "spin": "singlet", "in_ωB97X-D3(BJ)": {"parts": [{"part": "Mo", "count": 1, "Hirshfeld_charge_e": 0.14}, {"part": "CO", "count": 4, "distances_Å": {"Mo–C": 2.049}, "Hirshfeld_charge_e": -0.05}, {"part": "CO", "count": 1, "distances_Å": {"Mo–C": 2.019}, "Hirshfeld_charge_e": -0.08}, {"part": "PH3", "count": 1, "distances_Å": {"Mo–P": 2.452}, "Hirshfeld_charge_e": 0.16}], "angles_degrees": {"C–Mo–C": [90, 179], "C–Mo–P": [89, 90, 180]}, "zero_point_energy_eV": 1.902, "atoms_Å": "Mo 0.000 0.000 0.000; C -0.566 0.609 1.873; O -0.883 0.950 2.917; C 0.542 -0.616 -1.879; O 0.836 -0.963 -2.928; C 0.666 -1.775 0.780; O 1.033 -2.766 1.216; C 1.826 0.817 0.270; O 2.862 1.281 0.423; C -0.691 1.767 -0.774; O -1.080 2.753 -1.203; P -2.224 -0.983 -0.319; H -2.587 -1.528 -1.570; H -3.373 -0.184 -0.131; H -2.632 -2.075 0.477"}}, {"species": "Mo(CO)5(PH3)⁺", "spin": "doublet", "⟨S²⟩_in_ωB97M-V": 0.75, "starts_relaxed": {"by the learned potential": 24, "by DFT": 2}, "in_ωB97X-D3(BJ)": {"parts": [{"part": "Mo", "count": 1, "Hirshfeld_charge_e": 0.27, "Hirshfeld_spin": 0.69}, {"part": "CO", "count": 4, "distances_Å": {"Mo–C": 2.096}, "Hirshfeld_charge_e": 0.08, "Hirshfeld_spin": 0.04}, {"part": "CO", "count": 1, "distances_Å": {"Mo–C": 2.106}, "Hirshfeld_charge_e": 0.1, "Hirshfeld_spin": 0.09}, {"part": "PH3", "count": 1, "distances_Å": {"Mo–P": 2.509}, "Hirshfeld_charge_e": 0.32, "Hirshfeld_spin": 0.05}], "angles_degrees": {"C–Mo–C": [84, 88, 93, 95, 96, 179], "C–Mo–P": [88, 90, 178]}, "zero_point_energy_eV": 1.871, "atoms_Å": "Mo 0.000 0.000 0.000; C -0.537 0.645 1.921; O -0.838 1.011 2.947; C 0.495 -0.666 -1.928; O 0.754 -1.056 -2.956; C 0.996 -1.732 0.634; O 1.540 -2.669 0.955; C 1.816 1.042 0.227; O 2.791 1.595 0.355; C -1.036 1.708 -0.640; O -1.617 2.622 -0.964; P -2.150 -1.280 -0.182; H -2.287 -2.239 -1.202; H -3.353 -0.568 -0.335; H -2.465 -2.065 0.943"}}, {"species": "Mo(CO)5(PH3)⁻", "spin": "doublet", "⟨S²⟩_in_ωB97M-V": 0.76, "starts_relaxed": {"by the learned potential": 20, "by DFT": 6}, "in_ωB97X-D3(BJ)": {"parts": [{"part": "Mo", "count": 1, "Hirshfeld_charge_e": 0.13, "Hirshfeld_spin": 0.26}, {"part": "CO", "count": 4, "distances_Å": {"Mo–C": 2.031}, "Hirshfeld_charge_e": -0.21, "Hirshfeld_spin": 0.16}, {"part": "CO", "count": 1, "distances_Å": {"Mo–C": 1.939}, "Hirshfeld_charge_e": -0.25, "Hirshfeld_spin": -0.04}, {"part": "PH3", "count": 1, "distances_Å": {"Mo–P": 3.989}, "Hirshfeld_charge_e": -0.05, "Hirshfeld_spin": 0.13}], "angles_degrees": {"C–Mo–C": [90, 94, 95, 171], "C–Mo–P": [80, 84, 87, 91, 175]}, "zero_point_energy_eV": 1.766, "atoms_Å": "Mo 0.000 0.000 0.000; C -0.843 0.419 1.800; O -1.321 0.658 2.828; C 0.560 -0.557 -1.871; O 0.889 -0.871 -2.937; C 0.527 -1.836 0.691; O 0.836 -2.880 1.087; C 1.706 0.818 0.426; O 2.730 1.310 0.679; C -0.797 1.707 -0.757; O -1.243 2.687 -1.184; P -3.590 -1.663 -0.507; H -3.929 -0.716 0.493; H -2.320 -1.062 -0.779; H -3.056 -2.595 0.419"}}], "notes_on_the_results": {"doubts": ["ωB97M-V lies 0.56 eV outside the other functionals' range for e⁻ + Mo(CO)5(PH3) → Mo(CO)5⁺ + PH3 + 2 e⁻ (and over 0.3 eV for the adiabatic ionisation energy and 1 more threshold), so the main value is unsure. In smaller compounds of transition metals where it did so, CCSD(T) usually lay towards the others."]}, "run_times": ["ωB97X-D3(BJ) relaxations of a neutral species, with its vibrations, and its single points in four functionals and with spin–orbit coupling, and its ions at that structure, its Hartree–Fock orbitals and its dipole in small fields, in PySCF (15 atoms): 1,351 s on 16 vCPUs (Intel Xeon).", "search over the ions' shapes, conformers and spins, with the learned potential OrbMol-v2, 4 runs (4 to 15 atoms): 14 to 73 s each on 4 vCPUs (AMD EPYC, Intel Xeon).", "ωB97X-D3(BJ) relaxations of a cation, with its vibrations, and its single points in four functionals and with spin–orbit coupling, in PySCF (15 atoms): 1,702 s on 16 vCPUs (AMD EPYC).", "ωB97X-D3(BJ) relaxations of an anion, with its vibrations, and its single points in four functionals and with spin–orbit coupling, in PySCF (15 atoms): 3,090 s on 16 vCPUs (AMD EPYC).", "ωB97X-D3(BJ) relaxations of an anion, with its vibrations, and its single points in four functionals and with spin–orbit coupling, in PySCF (15 atoms): 3,017 s on 32 vCPUs (Intel Xeon).", "ωB97X-D3(BJ) relaxations of a neutral species, with its vibrations, and its single points in four functionals and with spin–orbit coupling, and its ions at that structure, its Hartree–Fock orbitals and its dipole in small fields, in PySCF, 2 runs (11 to 13 atoms): 1,498 to 2,296 s each on 8 vCPUs (Intel Xeon).", "ωB97X-D3(BJ) relaxations of a cation, with its vibrations, and its single points in four functionals and with spin–orbit coupling, in PySCF, 2 runs (11 to 13 atoms): 1,626 to 4,639 s each on 8 vCPUs (AMD EPYC, Intel Xeon).", "ωB97X-D3(BJ) relaxations of an anion, with its vibrations, and its single points in four functionals and with spin–orbit coupling, in PySCF, 2 runs (11 to 13 atoms): 2,387 to 5,118 s each on 8 vCPUs (Intel Xeon).", "ωB97X-D3(BJ) relaxations of a neutral species, with its vibrations, and its single points in four functionals and with spin–orbit coupling, and its ions at that structure, its Hartree–Fock orbitals and its dipole in small fields, in PySCF, 2 runs (2 to 4 atoms): 21 to 26 s each on 4 vCPUs (AMD EPYC).", "ωB97X-D3(BJ) relaxations of a cation, with its vibrations, and its single points in four functionals and with spin–orbit coupling, in PySCF, 2 runs (2 to 4 atoms): 25 to 26 s each on 4 vCPUs (AMD EPYC).", "ωB97X-D3(BJ) relaxations of an anion, in PySCF, 2 runs (2 to 4 atoms): 14 to 18 s each on 4 vCPUs (AMD EPYC)."]}